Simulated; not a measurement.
{"formula": "Ba3Nb2O2(PO4)4", "space_group": "P-1", "property": "dielectric response", "method": {"name": "r²SCAN perturbation theory, at 0 K", "program": "dft", "known_error": "In our tests against measurements, in r²SCAN, electronic permittivities under 5, in transition metals' compounds, were typically 10% off (4 crystals), and static ones under 20 were 4% off (85, mostly measured at room temperature)."}, "notes": ["The indices and the reflectance, at normal incidence, hold well below the gap and above the vibrations, and the polarisability is by Clausius and Mossotti's relation. A single permittivity is a mean over directions, and the single index and the reflectance follow from the mean electronic permittivity. The principal indices are listed lowest first, and the birefringence is their spread.", "Tensors have x along a and y in the plane of a and b, and a Born tensor is that of the atom at its site's listed position, with a row for each direction of the field. An element's sites are numbered in the structure's order.", "The listed frequencies are harmonic, at Γ and transverse, with each degenerate set given once. Stability away from Γ wasn't calculated.", "The remaining notes are on the crystal's structure and ground state.", "In a wide-gap oxide of Ti, V, Nb, Ta, Mo or W, the gap in r²SCAN is typically 0 to 15% below the measured edge of absorption, by our tests."], "values": {"static_permittivity": 10.5, "electronic_permittivity": 3.01, "ionic_permittivity": 7.51, "refractive_index": 1.73, "principal_refractive_indices": [1.71, 1.737, 1.757], "birefringence": 0.047, "reflectance_below_the_gap": 0.072, "electronic_polarisability_Å3_per_formula_unit": 39.3, "static_permittivity_tensor": [[11.7, -0.9, 0.15], [-0.9, 10.1, -1.64], [0.15, -1.64, 9.76]], "electronic_permittivity_tensor": [[3.04, 0.03, 0], [0.03, 3.05, -0.04], [0, -0.04, 2.94]], "born_charges_e": [{"site": "Ba1", "mean": 2.76, "tensor": [[2.45, 0.03, -0.02], [-0.15, 3.18, 0.46], [-0.1, 0.15, 2.65]]}, {"site": "Ba2", "mean": 2.7, "tensor": [[2.28, 0.14, 0.02], [0.02, 2.94, 0.12], [0.01, 0.06, 2.88]]}, {"site": "Nb", "mean": 5.57, "tensor": [[6.23, -0.64, -0.76], [0.63, 5.31, -0.62], [-0.07, -0.03, 5.17]]}, {"site": "P1", "mean": 4.06, "tensor": [[4.43, 0.46, 0.51], [-0.28, 3.83, -0.18], [-0.04, -0.67, 3.93]]}, {"site": "P2", "mean": 3.82, "tensor": [[4.31, 0.42, 0.59], [-0.3, 4.03, -0.28], [0.04, -0.23, 3.13]]}, {"site": "O1", "mean": -1.76, "tensor": [[-1.65, 0.12, 0.16], [0.32, -1.86, -0.47], [0.26, -0.26, -1.77]]}, {"site": "O2", "mean": -2.16, "tensor": [[-2.83, 1.39, -0.52], [1.1, -2.48, 0.01], [-0.42, 0.05, -1.18]]}, {"site": "O3", "mean": -2.11, "tensor": [[-2.95, -1.57, 0.67], [-1.28, -2.12, 0.53], [0.7, 0.64, -1.26]]}, {"site": "O4", "mean": -1.74, "tensor": [[-1.32, -0.12, -0.09], [0.01, -1.86, 0.41], [-0.08, 0.2, -2.02]]}, {"site": "O5", "mean": -1.67, "tensor": [[-1.01, -0.06, -0.16], [-0.14, -1.22, -0.25], [-0.16, -0.36, -2.76]]}, {"site": "O6", "mean": -2.02, "tensor": [[-1.17, -0.02, -0.19], [0.05, -1.62, 0.32], [-0.17, 0.11, -3.27]]}, {"site": "O7", "mean": -2.16, "tensor": [[-2.98, -1.65, 0.34], [-1.44, -2.32, 0.39], [0.27, 0.31, -1.2]]}, {"site": "O8", "mean": -2.18, "tensor": [[-2.99, 1.42, -0.76], [1.02, -2.24, 0.24], [-0.6, 0.31, -1.31]]}, {"site": "O9", "mean": -1.75, "tensor": [[-1.57, 0.1, 0.2], [0.37, -1.99, -0.44], [0.3, -0.2, -1.69]]}], "infrared_active_frequencies_cm-1": [56, 64, 73, 90, 107, 118, 121, 130, 137, 160, 168, 191, 202, 226, 241, 258, 273, 300, 314, 348, 397, 408, 435, 461, 516, 522, 568, 575, 635, 640, 844, 896, 925, 975, 1017, 1035, 1107, 1138, 1145], "permittivity_that_each_adds": [0.17, 1.08, 0.29, 0.61, 0.29, 0.11, 0.3, 0.38, 0.59, 0.02, 0.05, 0.21, 0.12, 0.06, 0.2, 1.03, 0.33, 0.06, 0.03, 0.48, 0.05, 0.01, 0.11, 0.01, 0.03, 0.06, 0.01, 0.01, 0.0, 0.06, 0.11, 0.24, 0.09, 0.15, 0.01, 0.08, 0.09, 0.01, 0.01], "other_optical_frequencies_cm-1": [45, 58, 72, 86, 101, 110, 137, 145, 150, 165, 178, 195, 202, 237, 241, 259, 274, 288, 323, 352, 399, 418, 438, 461, 524, 542, 566, 579, 641, 646, 887, 897, 926, 984, 1025, 1037, 1072, 1148, 1170], "highest_polar_longitudinal_frequency_cm-1": 1185}, "structure": {"cell": {"a": 4.943, "b": 8.986, "c": 9.564, "alpha": 87.42, "beta": 79.97, "gamma": 78.92}, "sites": [["Ba", "1a", 0, 0, 0], ["Ba", "2i", 0.5056, 0.7706, 0.4067], ["Nb", "2i", 0.2339, 0.6162, 0.7714], ["P", "2i", 0.2034, 0.6306, 0.1396], ["P", "2i", 0.3188, 0.1232, 0.2793], ["O", "2i", 0.034, 0.7525, 0.2406], ["O", "2i", 0.0462, 0.1871, 0.2169], ["O", "2i", 0.0652, 0.4902, 0.1396], ["O", "2i", 0.249, 0.0676, 0.4304], ["O", "2i", 0.232, 0.5691, 0.5956], ["O", "2i", 0.2558, 0.6919, 0.9878], ["O", "2i", 0.4677, 0.2608, 0.2865], ["O", "2i", 0.4881, 0.5718, 0.1913], ["O", "2i", 0.4935, 0.0011, 0.1797]], "relaxed_in": "r²SCAN", "starting_structure": "a measured one from the Crystallography Open Database"}, "ground_state": {"method": "r²SCAN", "program": "dft", "energy_above_hull_meV_per_atom": 0, "magnetic_order": "none"}, "notes_on_the_results": {"notes": ["Of the 7.51 that the ions add to the mean permittivity, 1.08 comes from the vibration at 64 cm⁻¹ (kinetic energy 56% Ba, 24% O and 14% Nb), 1.03 from that at 258 cm⁻¹ (58% O and 40% Nb) and 0.61 from that at 90 cm⁻¹ (65% Ba, 19% O and 10% Nb). The lowest vibration that adds 0.1 or more is at 56 cm⁻¹ (88% Ba), and adds 0.17. The polar vibrations' mean frequency, weighted by what each adds and taken over inverse squares, is 112 cm⁻¹.", "The lowest optical vibration's kinetic energy is 76% Ba and 12% O, and the highest one's 56% O and 44% P.", "The structure's symmetry forbids piezoelectricity."]}, "run_times": {"this_property": ["r²SCAN DFPT Γ-point phonons, permittivity and Born charges with their ground state (27 atoms, 24 k-points, further k-points of its own for the field's response): 68 s on 16 vCPUs (AMD EPYC)."]}}